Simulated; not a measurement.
{"film": "NiSi", "face": "NiSi(010)", "precursor": "Ni(CH2CHCH2)Cp", "co_reactants": ["Si2Cl6", "H2"], "abbreviations": {"CpH": "cyclopentadiene, C5H6", "Cp": "cyclopentadienyl, C5H5"}, "about": "A calculated cycle of thermal atomic layer deposition (ALD), in growth on one face of the film itself, so it says nothing of nucleation on another material. Its values are calculated, and use a measurement only where they say so. The precursor and the process may never have been tried, and volatility wasn't calculated. * marks an adsorbed species, (g) a gas and (s) a solid. Formulas show which atoms are joined, and no multiple bonds.", "caveat": "In rev-vdW-DF2's tests of this slab with Cl, CO and an adatom, a finer k-mesh than the energies' moved an energy of adsorption by up to 0.01 eV (0.9%), a wider cell (where the site was the same) by 0.05 eV (3.9%), and more held layers by 0.03 eV (2.3%), where the percentages are of those energies' mean size. Large adsorbates in the wide cell also shift the top atoms sideways, by up to 0.5 Å, which those tests don't cover. ", "series": ["Thermal ALD on NiSi(010) with Si2Cl6 and then H2, in which the metal's precursor changes", "Thermal ALD on NiSi(010) from Ni(CH2CHCH2)Cp, in which the co-reactant changes", "Thermal ALD from Ni(CH2CHCH2)Cp and Si2Cl6 and then H2, in which the film or its face changes"], "conditions": "Ni(CH2CHCH2)Cp at 10 Pa for 2 s, then Si2Cl6 at 100 Pa for 10 s, then H2 at 100 Pa for 10 s, each followed by 5 s in vacuum.", "method": {"slab": "The slab was cut from the crystal at rev-vdW-DF2's lattice (a = 5.156, b = 3.364, c = 5.600 Å), and is 6.7 Å thick, with its lowest 40% of atoms held and Ni and Si outermost. In rev-vdW-DF2 its surface energy is 16% above that of the lowest face that was tried, (111), at chemical potentials midway between those of the film's equilibria with its two neighbouring solids.", "dft": "Plane-wave PAW DFT in our DFT code. Each adsorbed fragment and each step was calculated alone on a slab about 11 to 14 Å wide. Learned potentials proposed poses and paths, and rev-vdW-DF2 gave the structures and the adsorbates' harmonic vibrations. r²SCAN+rVV10, optB88-vdW and RPBE are single points on those. optB88-vdW is close kin to rev-vdW-DF2, so their agreement shows little. RPBE has no dispersion, and can leave a molecule unbound on those structures, which acts as a false barrier to its landing, so its kinetics means little for bulky precursors.", "network": "The steps were listed by rule: the loss of each ligand, the scissions of small fragments, chosen transfers of H and of ligands, and the ways to volatile products. A step outside that list may be faster. A metal complex or silane that any of our cycles doses is taken only in the pose in which it lands, even where a step makes it on the face. Some have a form that is lower by 0.2 to about 2 eV, so such a step can be far too slow. A larger ligand breaks down only by the one or two routes that a rough search with the learned potential PET-MAD found easiest, and takes H in one order. That choice matters: for one Ru precursor, adding other cycles' carbon fragments cut the growth 7 to 600 times, and the precursor's own deposition thousands of times.", "rates": "Harmonic transition-state theory, on the adsorbates' own modes less a saddle's lowest, with those under 50 cm⁻¹ raised to that, and ideal gases with their full entropy. There's no tunnelling, and equivalent paths count once. Diffusion and a molecule's landing in its adsorbed state are assumed to have no barrier. An atom joins or leaves a solid, with no barrier, as a bare adatom. On a flat face a lone one usually lies well above the solid, so the last ligand may leave more easily at a real step or island. A metal atom can also do so with one of the face's O, as at a kink, and in a further run with one halogen. Either can give etching, which may or may not be real. Where DFT's layers of a compound film's own elements, or of Al or Zn, gather into islands, atoms also pass straight between those and the solids, which can speed etching as well as growth, though a step's values are a lone adatom's. Other atoms first have to leave theirs.", "simulation": "Our own mean-field rate equations, with 15 sites a nm² and nothing fitted to measurements, ran from the clean face for up to 100 cycles. Residues can go on building up for thousands, so even a growth that isn't marked as still changing may later fall, or stop. By-products never return, one with a metal, Si or B but no C or H leaves no faster than its vapour pressure in that functional allows (where it isn't also a reactant, and the calculated solids and 100 Pa of O2 can make it up; RPBE's is often many powers of ten above the others', and can give false etching), and the face keeps its structure. In a cycle, residues stay on top and block the face, and a solid that their chemical potentials favour is only noted. The precursor was also run by itself, on the steps that all its cycles on this face share, and once more with its metal's carbides, nitrides, oxides and phosphides free to grow and one atomic layer of the film within reach. Any carbon of its own can also become graphite, with no barrier, in a third such run, and in no other. In those three its own O, and its N except on a nitride, are crowded as its other fragments are. No other solid has a surface of its own, so the model can miss the growth of an oxide that ends a real window. The cycles ended sooner only where they repeated exactly, or were very slow to integrate. Any others are marked as still changing if their deposit varied by over 5% plus 0.005 atoms a nm² in the last 30, unless they swing. A swing's mean can depend on the time steps. The metal and each calculated compound of the film's two elements can grow, with no barrier to nucleation or to mixing, though a bare metal atom reaches a compound only through its pure solid, and one atomic layer of the earlier film can react in each cycle, or in the whole of a reactant's run by itself. Many windows rest on that depth. Si or B that nothing takes up stays adsorbed, so its dose limits itself by assumption. Bare foreign adatoms that are under 1e-20 a site name no solid, unless the face also holds islands of them, or bare carbon chains.", "crowding": "A fragment's binding weakens as in DFT's layers of it, or of one with the same two or more atoms other than H, and steeply beyond the densest, which a small cell can make too sharp for a large ligand. Any other, and NH3, is raised by the layer's spreading pressure times its van der Waals footprint, and if it's volatile by at most its binding. Any attraction in DFT's layers is left out, unless single atoms gather into islands. A gas with a calculated vapour pressure counts as volatile above 1e-4 Pa, a sharp switch that can itself start or stop the growth. Only this cycle's own layers lend their curves, so another cycle on this face may crowd the same fragment differently. A molecule that may lie on top of the layer takes almost no room, so one that evaporates slowly can pile up past a layer. A metal complex's saddle is raised as its reactants are, and any other by the mean of its two sides. There are no hydrogen bonds between unlike species, so NH3 and H2O are hindered too much. In 5678 of our rev-vdW-DF2 calculations of a fragment or a saddle in a layer of another, made after this rule was chosen, the mean rise was 0.52 eV, and 0.80 eV by this rule, whose mean error was 0.50 eV (77% of the rises' mean size). 40% of those layers were of O, CO, Cl or F, and 75% on pure metals. A full layer can jam, since a step's products need their whole size in it, which can give a false lack of growth. Growth can be very sensitive to those sizes: making one residue 7% smaller cut one cycle's a hundredfold, and giving fragments that differ only in H their own sizes, in place of one, moved some onsets by over 200 K, in several functionals alike. The model also assumes that H crowds only H, that bare metal atoms crowd only each other, that a co-reactant's own O, N, halogen, Si, B, Al or Zn species crowd only each other (but for O beside a halide or oxide precursor), and that all the rest crowd each other. In DFT's layers those groups do crowd each other. The assumption stands in for a real layer's defects and for reactions on top of it, so the groups' amounts can add up to more than a real face holds. One further run has a single group. Where a layer was calculated in two cells, and its lone fragment binds more strongly in the wider one than in the narrower, that gain is left out, as is any smaller repulsion."}, "checks_against_measurements": ["This model missed our pass mark against published processes (70% of each outcome right, and temperatures within 50 K, better than guessing their median and 75% in order). So did an earlier version, whose cases guided its changes. It ran at its own doses, on flat faces, and is fitted to no case, but wasn't built blind to any. Growth counted, self-limited or not, at any temperature that the paper tried, unless one foreign solid stayed favoured. The figures are rev-vdW-DF2's. Its new cases are too few for a pass. Of 6 processes that grew the metal, it grew it in 3, but all of those are just old cases with one more dose. In 6 that grew an oxide or a nitride, it grew no metal, but nothing else either. For 7 precursors, its temperatures of decomposition were a mean 219 K from the published ones (42% of the absolute temperature; +162 K with its sign), or 120 K (23%; +40 K) if their carbon can become graphite, against 85 K for guessing their median. Many of the published ones are only upper bounds, and one is disputed. On the old cases, which are no test of the changes, it grew the metal in 19 of the 24 that did (RPBE in 4, and rev-vdW-DF2 in 2 if every adsorbate crowds every other), and wrongly in 3 of the 11 that didn't. It was off by 78 K (16%; +58 K) in 18 lowest reported temperatures of growth, against 47 K for guessing, and by 267 K (50%; +255 K) in 8 of decomposition, or 126 K (24%; +37 K) with graphite, against 86 K. Temperatures outside 50 to 650 °C count as those ends, and without graphite 9 of the 15 precursors didn't decompose below 650 °C. Most of the processes that grew the metal burn the ligands of Ru, Rh or Ir, and none confirms the model's growth from a chloride, or of a silicide or an aluminide.", "The model also missed our pass mark on published processes for Co, Cu, Ni, Pt, W and four nitrides, with no silicide or aluminide among them. They were listed beforehand, but the model was then changed after runs on closely related cycles, and a few weren't calculated. In rev-vdW-DF2 it grew the metal in 13 of 15 that did (7 if every adsorbate crowds every other, and 4 in RPBE), though two of those were only a Cu precursor's own decomposition. The count stayed at 13 until more of nitrogen's steps were added, which made it 14, but that came after these results had been seen, so the gain is no test. It grew the metal in just 2 of 12 more that had been set aside as poorer tests. It grew a conducting nitride in 2 of 10 that did, and only from 450 °C. Of 28 that gave an oxide, another nitride or nothing, it wrongly grew the conductor in 11 (4 with that crowding), and nothing in 14. With O₂ or O₃ as the only co-reactant, all 12 processes of Co, Cu, Ni and W really gave oxides, but it gave the metal in 7. It was off by a mean 122 K (23% of the absolute temperature; +89 K with its sign) in 11 lowest reported temperatures of growth, most of all on the nitrides, against 79 K for guessing their median. In 11 temperatures of decomposition, many only bounds and none on Cu or Ni, it was off by 264 K (51%; +264 K), or 135 K (26%; +84 K) with graphite, against 66 K. Those figures count as 650 °C the 2 that didn't grow below that, and the 7 that didn't decompose (1 with graphite).", "Against the tabulated enthalpies of 26 whole reactions of 12 precursors (halides, carbonyls and RuO₄), for each molecule of precursor, the mean absolute error was 1.57 eV (47% of the mean size) in rev-vdW-DF2, 1.59 (47%) in r²SCAN+rVV10, 1.94 (57%) in optB88-vdW and 1.76 (52%) in RPBE. Every one was too far uphill in every method, so the methods' spread doesn't show this error. VASP repeated three of them in all but RPBE, and was a further 0.05 to 0.36 eV uphill (2% to 13% of the error). In rev-vdW-DF2, 93 differences between them of over 0.3 eV (5.1 on average) were 15% off, and 95% had the right sign. So rev-vdW-DF2 missed our pass mark (0.5 eV and 15%). For 3 that burn two precursors' ligands, the mean absolute error was 5.53 eV (8.9% of the mean size) in rev-vdW-DF2, 4.46 (7.1%) in r²SCAN+rVV10, 5.67 (9.1%) in optB88-vdW and 4.88 (7.8%) in RPBE. So rev-vdW-DF2 missed our pass mark (the same).", "Against 15 barriers of small molecules on Ru, Rh, Ir and NiAl, derived from measurements (three are those of functionals that match molecular beams, one of them RPBE), the mean absolute error was 0.41 eV (46% of the mean size) in rev-vdW-DF2, 0.50 (55%) in r²SCAN+rVV10, 0.35 (39%) in optB88-vdW and 0.16 (18%) in RPBE. On average rev-vdW-DF2 put the 7 from the gas 0.56 eV (77%) too low, the 5 splittings on the surface 0.29 eV (31%) too low and the 3 recombinations 0.28 eV (22%) too high. In rev-vdW-DF2, 29 differences between them of over 0.2 eV (0.87 on average) were 58% off, and 86% had the right sign. So rev-vdW-DF2 missed our pass mark (0.2 eV and 25%, with differences under 50% off and 85% right in sign). RPBE met it. Trends between faces are barely tested. No measured case had a halogen, a precursor or a large ligand, or was on Mo or a silicide.", "Against 9 binding energies of H, O and small molecules on Ru, Rh and Ir, derived from measurements, the mean absolute error was 0.33 eV (29% of the mean size) in rev-vdW-DF2, 0.49 (43%) in r²SCAN+rVV10, 0.33 (29%) in optB88-vdW and 0.29 (25%) in RPBE. In rev-vdW-DF2, all of them were too strong. RPBE's error is mostly that of NH₃ and two alkanes, which it binds too weakly or not at all. In rev-vdW-DF2, 7 differences between them of over 0.2 eV (0.61 on average) were 25% off, and 100% had the right sign. So rev-vdW-DF2 missed our pass mark (0.2 eV and 25%, with differences under 50% off and 85% right in sign). Trends between faces are barely tested. No measured case had a halogen, a precursor or a large ligand, or was on Mo or a compound."], "this_network": {"fragments": 94, "steps": {"with a saddle": 128, "with no saddle on their lowest proposed path": 1, "with an estimated top": 3, "dropped, since a fragment of theirs falls apart by itself": 1}, "layers": 15}, "how_steps_are_given": "Each functional's list is the reaction energy and the barrier (electronic, in eV), and log10 of the rate constant per second at 200, 300 and 400 °C. All are for the bare face, and count from reactants that lie apart, so crowding changes them. A rate is the constant times each reactant's coverage, and a landing's is for one site at its dose's pressure. The bonds and the prefactor are rev-vdW-DF2's, and the prefactor goes with the electronic barrier at 300 °C. The lists of fastest steps rank only scissions, chosen transfers and desorption, and not additions or most other reverse steps, which may be faster.", "cycle": {"simulation": "rev-vdW-DF2's at 250 °C", "outcome": "self-limited growth, off the film's composition, with solid C favoured", "its last cycle's balance for each Ni atom, to two figures, without traces but with side reactions, which an endless supply of gas can make huge": "Ni(CH2CHCH2)Cp(g) → 0.98 Ni(s) + CpH(g) + 0.19 CH3CHCH2(g) + 0.21 C2H4(g) + 0.99 C2H2(g)", "route": "One closed route along that cycle's net flows, for one unit of Ni. Others run beside it, so its net reaction needn't be the balance. On balance this route takes up no Si2Cl6 and H2.", "net": {"reaction": "Ni(CH2CHCH2)Cp(g) → Ni(s) + CpH(g) + 1/3 CH3CHCH2(g) + C2H2(g)", "electronic energy, and free energy at 200, 300 and 400 °C with each gas at 1 bar, in eV": {"rev-vdW-DF2": [1.64, 0.51, 0.3, 0.09], "r²SCAN+rVV10": [1.82, 0.69, 0.48, 0.27], "optB88-vdW": [1.54, 0.41, 0.19, -0.02], "RPBE": [1.42, 0.29, 0.07, -0.14]}, "agreement": "The functionals agree on the sign at 300 °C, where they differ by up to 0.41 eV, or 158% of its mean size.", "by_other_methods": {"about": "Enthalpy at 298 K, partly from measurement. The gases and the solid's free atoms are in each method, in Gaussians, with rev-vdW-DF2's vibrations. The atoms condense by their elements' measured enthalpies of sublimation (CRC Handbook, 2000), and a compound forms from its elements in rev-vdW-DF2. It has no spin–orbit coupling, whose lowering of a heavy atom would put deposition further downhill. No rate or simulation uses it. Against the tabulated enthalpies of 12 reductions of gaseous halides and oxides by H₂, the mean absolute error was 0.46 eV (20% of the mean size) in ωB97M-V, 0.55 (23%) in ωB97M(2) and 0.35 (15%) in CCSD(T). So ωB97M-V missed our pass mark (0.5 eV and 15%). On the 26 reactions by which the slabs' methods were checked, the mean absolute error was 0.72 eV (21% of the mean size) in ωB97M-V, 0.85 (25%) in ωB97M(2) and 0.32 (9.4%) in CCSD(T). On the 3 that burn ligands, the mean absolute error was 1.68 eV (2.7% of the mean size) in ωB97M-V, 1.68 (2.7%) in ωB97M(2) and 0.32 (2.1%) in CCSD(T) (on the 1 that gave a value). No scored case had Rh or Ir. The double hybrid ωB97M(2) can break down on Ni and Co complexes: it gives 4.0 eV for Ni(CO)4 → Ni + 4 CO, over twice CCSD(T)'s 1.9. No scored case had Co.", "enthalpy_at_25_°C_eV": {"CCSD(T)": 1.77, "ωB97M-V": 0.77, "ωB97M(2)": 2.75}}}, "doses": [{"dose": "Ni(CH2CHCH2)Cp", "sum": "Ni(CH2CHCH2)Cp(g) → Ni(s) + CpH(g) + 1/3 CH3CHCH2(g) + C2H2(g)", "steps": [{"step": "Ni(CH2CHCH2)Cp(g) → Ni(CH2CHCH2)(Cp)*", "rev-vdW-DF2": [-2.67, 0.0, 3.8, 3.8, 3.7], "r²SCAN+rVV10": [-3.09, 0.0, 3.8, 3.8, 3.7], "optB88-vdW": [-2.57, 0.0, 3.8, 3.8, 3.7], "RPBE": [-0.62, 0.0, 3.8, 2.9, 2.2]}, {"step": "Ni(CH2CHCH2)(Cp)* → Ni(Cp)* + CH2CHCH2*", "rev-vdW-DF2": [-1.55, 0.01, 12.4, 12.5, 12.5], "r²SCAN+rVV10": [-1.79, 0.03, 12.2, 12.3, 12.3], "optB88-vdW": [-1.48, 0.02, 12.4, 12.4, 12.4], "RPBE": [-1.71, 0.03, 12.3, 12.3, 12.4], "bonds_at_the_saddle": "Ni–C 2.14 Å", "log10_prefactor": 12.6}, {"step": "CpH* → CpH(g)", "rev-vdW-DF2": [2.32, 2.32, -5.2, -1.1, 1.8], "r²SCAN+rVV10": [2.72, 2.72, -9.6, -4.6, -1.2], "optB88-vdW": [2.23, 2.23, -4.3, -0.3, 2.5], "RPBE": [1.05, 1.05, 8.3, 10.1, 11.4], "log10_prefactor": 19.3}, {"step": "Ni(CH2CHCH2)* → Ni(CH2CHCH)* + H*", "times": "2/3", "rev-vdW-DF2": [0.21, 0.77, 5.8, 7.0, 7.9], "r²SCAN+rVV10": [0.1, 0.76, 5.8, 7.0, 7.9], "optB88-vdW": [0.2, 0.85, 4.9, 6.2, 7.2], "RPBE": [0.22, 0.92, 4.2, 5.7, 6.7], "bonds_at_the_saddle": "C–H 1.79 Å", "log10_prefactor": 13.7}, {"step": "Ni(CH2CHCH)* → Ni* + CH2CHCH*", "times": "2/3", "rev-vdW-DF2": [-0.13, 0.81, 4.5, 6.0, 7.0], "r²SCAN+rVV10": [-0.2, 3.4, 5.0, 6.2], "optB88-vdW": [-0.11, 0.78, 4.8, 6.2, 7.2], "RPBE": [0.03, 0.81, 4.5, 6.0, 7.0], "bonds_at_the_saddle": "Ni–C 3.12 Å", "log10_prefactor": 13.1}, {"step": "CH2CHCH* → CHCHCH* + H*", "times": "2/3", "rev-vdW-DF2": [0.12, 1.03, 4.0, 5.7, 6.9], "r²SCAN+rVV10": [0.06, 1.09, 3.4, 5.2, 6.5], "optB88-vdW": [0.13, 1.01, 4.2, 5.9, 7.1], "RPBE": [0.14, 0.97, 4.6, 6.2, 7.4], "bonds_at_the_saddle": "C–H 1.59 Å", "log10_prefactor": 14.8}, {"step": "Ni(Cp)* + H* → Ni* + CpH*", "note": "Its top is the highest of several saddles.", "rev-vdW-DF2": [-0.29, 0.87, 3.7, 5.3, 6.4], "r²SCAN+rVV10": [-0.28, 0.99, 2.4, 4.2, 5.5], "optB88-vdW": [-0.32, 0.94, 2.9, 4.6, 5.8], "RPBE": [-0.25, 0.86, 3.8, 5.4, 6.5], "bonds_at_the_saddle": "Ni–C 2.03 Å, C–H 1.43 Å", "log10_prefactor": 12.9}, {"step": "CHCHCH* → C2H2* + CH*", "times": "2/3", "rev-vdW-DF2": [-0.1, 0.92, 3.7, 5.4, 6.5], "r²SCAN+rVV10": [-0.22, 0.98, 3.1, 4.9, 6.1], "optB88-vdW": [-0.13, 0.94, 3.5, 5.2, 6.4], "RPBE": [-0.09, 0.97, 3.2, 4.9, 6.1], "bonds_at_the_saddle": "C–C 2.10 Å", "log10_prefactor": 13.4}, {"step": "2 CH* → C2H2*", "times": "1/3", "rev-vdW-DF2": [-0.01, 1.12, 0.7, 2.8, 4.3], "r²SCAN+rVV10": [0.09, 1.3, -1.2, 1.2, 2.9], "optB88-vdW": [0.01, 1.17, 0.2, 2.3, 3.9], "RPBE": [-0.07, 1.12, 0.7, 2.8, 4.3], "bonds_at_the_saddle": "C–C 2.19 Å", "log10_prefactor": 12.6}, {"step": "C2H2* → C2H2(g)", "rev-vdW-DF2": [2.76, 2.76, -11.5, -6.5, -3.0], "r²SCAN+rVV10": [3.11, 3.11, -15.3, -9.6, -5.7], "optB88-vdW": [2.69, 2.69, -10.7, -5.9, -2.5], "RPBE": [2.14, 2.14, -4.9, -1.1, 1.6], "log10_prefactor": 17.8}, {"step": "Ni* + CH2CHCH2* → Ni(CH2CHCH2)*", "note": "Its top isn't a converged saddle, but is held where a learned potential's was.", "rev-vdW-DF2": [0.03, 0.78, 5.4, 7.0, 8.1], "r²SCAN+rVV10": [0.14, 1.0, 3.0, 5.0, 6.4], "optB88-vdW": [0.0, 0.68, 6.4, 7.8, 8.8], "RPBE": [-0.07, 0.57, 7.6, 8.7, 9.6], "log10_prefactor": 13.8}, {"step": "Ni(CH2CHCH2)* + H* → Ni* + CH3CHCH2*", "times": "1/3", "rev-vdW-DF2": [-0.24, 0.96, 3.1, 4.8, 6.0], "r²SCAN+rVV10": [-0.18, 1.1, 1.6, 3.6, 5.0], "optB88-vdW": [-0.28, 1.03, 2.3, 4.2, 5.5], "RPBE": [-0.34, 0.99, 2.8, 4.6, 5.8], "bonds_at_the_saddle": "Ni–C 2.08 Å, C–H 1.45 Å", "log10_prefactor": 13.3}, {"step": "CH3CHCH2* → CH3CHCH2(g)", "times": "1/3", "rev-vdW-DF2": [1.91, 1.91, -1.7, 1.7, 4.1], "r²SCAN+rVV10": [2.26, 2.26, -5.4, -1.3, 1.5], "optB88-vdW": [1.89, 1.89, -1.5, 1.9, 4.2], "RPBE": [1.06, 1.06, 7.4, 9.2, 10.5], "log10_prefactor": 18.5}, {"step": "Ni* → Ni(s)", "reaction_energy_eV": {"rev-vdW-DF2": 0.43, "r²SCAN+rVV10": 0.46, "optB88-vdW": 0.39, "RPBE": 0.47}}]}]}, "competing_reactions": {"fastest_steps_of_each_reactant_and_ligand": {"Ni(CH2CHCH2)(Cp)*": [{"step": "Ni(CH2CHCH2)(Cp)* → Ni(Cp)* + CH2CHCH2*", "values": "as above"}, {"step": "Ni(CH2CHCH2)(Cp)* → Ni(CH2CHCH2)* + (Cp)*", "rev-vdW-DF2": [-1.76, 0.19, 10.8, 11.1, 11.4], "r²SCAN+rVV10": [-1.99, 0.25, 10.1, 10.6, 10.9], "optB88-vdW": [-1.74, 0.17, 11.0, 11.3, 11.5], "RPBE": [-1.98, 0.16, 11.1, 11.4, 11.6], "bonds_at_the_saddle": "Ni–C 2.44 Å", "log10_prefactor": 12.8}, {"step": "Ni(CH2CHCH2)(Cp)* → Ni(CH2CHCH)(Cp)* + H*", "rev-vdW-DF2": [-0.61, 5.1, 6.5, 7.5], "r²SCAN+rVV10": [-0.8, 0.96, 4.5, 6.1, 7.2], "optB88-vdW": [-0.57, 0.86, 5.6, 6.9, 7.9], "RPBE": [-0.58, 0.82, 6.0, 7.2, 8.2], "bonds_at_the_saddle": "C–H 1.49 Å", "log10_prefactor": 14.5}, {"step": "Ni(CH2CHCH2)(Cp)* → Ni(CH2CHCH2)Cp(g)", "rev-vdW-DF2": [2.67, 2.67, -9.0, -4.1, -0.7], "r²SCAN+rVV10": [3.09, 3.09, -13.6, -7.9, -3.9], "optB88-vdW": [2.57, 2.57, -7.9, -3.2, 0.1], "RPBE": [0.62, 0.62, 12.8, 13.1, 13.1], "log10_prefactor": 19.3}], "Si2Cl6*": [{"step": "Si2Cl6* → Si2Cl6(g)", "rev-vdW-DF2": [0.54, 0.54, 11.9, 12.7, 13.1], "r²SCAN+rVV10": [0.64, 0.64, 10.8, 11.8, 12.5], "optB88-vdW": [0.71, 0.71, 10.1, 11.2, 12.0], "RPBE": [-0.53, 0.0, 13.0, 13.1, 13.1], "log10_prefactor": 17.5}, {"step": "Si2Cl6* → 2 SiCl3*", "note": "Its top is the highest of several saddles.", "rev-vdW-DF2": [-1.65, 0.27, 9.5, 10.0, 10.3], "r²SCAN+rVV10": [-1.9, 0.24, 9.8, 10.2, 10.5], "optB88-vdW": [-1.55, 0.35, 8.6, 9.3, 9.7], "RPBE": [-1.12, 0.84, 3.4, 5.0, 6.1], "bonds_at_the_saddle": "Si–Si 2.36 Å", "log10_prefactor": 12.4}, {"step": "Si2Cl6* → SiCl2SiCl3* + Cl*", "note": "Its top is the highest of several saddles.", "rev-vdW-DF2": [-1.47, 0.27, 9.5, 10.0, 10.3], "r²SCAN+rVV10": [-1.72, 0.25, 9.7, 10.2, 10.5], "optB88-vdW": [-1.34, 0.35, 8.6, 9.3, 9.7], "RPBE": [-0.75, 0.83, 3.5, 5.1, 6.1], "bonds_at_the_saddle": "Si–Cl 2.12 Å", "log10_prefactor": 12.4}], "H2*": [{"step": "H2* → H2(g)", "rev-vdW-DF2": [0.1, 0.1, 13.0, 13.1, 13.1], "r²SCAN+rVV10": [0.2, 0.2, 13.0, 13.1, 13.1], "optB88-vdW": [0.05, 0.05, 13.0, 13.1, 13.1], "RPBE": [-0.11, 0.0, 13.0, 13.1, 13.1], "log10_prefactor": 13.9}, {"step": "H2* → 2 H*", "rev-vdW-DF2": [-0.8, 0.35, 9.9, 10.4, 10.8], "r²SCAN+rVV10": [-1.01, 0.33, 10.0, 10.5, 10.8], "optB88-vdW": [-0.84, 0.4, 9.4, 10.0, 10.4], "RPBE": [-0.77, 0.39, 9.4, 10.0, 10.4], "bonds_at_the_saddle": "H–H 1.38 Å", "log10_prefactor": 13.5}], "CH2CHCH2*": [{"step": "CH2CHCH2* → CH2CHCH* + H*", "rev-vdW-DF2": [0.11, 0.71, 6.5, 7.6, 8.4], "r²SCAN+rVV10": [0.05, 0.76, 5.9, 7.2, 8.0], "optB88-vdW": [0.09, 0.76, 5.9, 7.2, 8.1], "RPBE": [0.17, 0.8, 5.5, 6.8, 7.7], "bonds_at_the_saddle": "C–H 1.73 Å", "log10_prefactor": 13.8}], "(Cp)*": [{"step": "(Cp)* → CHCHCHCHCH*", "rev-vdW-DF2": [0.39, 1.22, 0.6, 2.7, 4.3], "r²SCAN+rVV10": [0.46, 1.29, -0.2, 2.1, 3.8], "optB88-vdW": [0.3, 1.26, 0.2, 2.4, 4.0], "RPBE": [0.48, 1.32, -0.5, 1.9, 3.6], "bonds_at_the_saddle": "C–C 2.10 Å", "log10_prefactor": 13.5}, {"step": "(Cp)* → cyclo[CCHCHCHCH]* + H*", "rev-vdW-DF2": [0.31, 1.56, -0.6, 2.1, 3.9], "r²SCAN+rVV10": [0.28, 1.74, -2.5, 0.5, 2.6], "optB88-vdW": [0.25, 1.51, 0.0, 2.5, 4.3], "RPBE": [0.3, 1.42, 0.9, 3.3, 5.0], "bonds_at_the_saddle": "C–H 1.56 Å", "log10_prefactor": 15.8}]}, "the_precursor_alone": {"about": "One dose and purge of the precursor on the clean face at 400 °C, in rev-vdW-DF2's simulation.", "gases_given_off_less_taken_up_per_nm2": {"C2H2(g)": 43, "Ni(CH2CHCH2)Cp(g)": -37, "CpH(g)": 36, "H2(g)": 16, "C2H4(g)": 4.4, "CH3CHCH2(g)": 0.54, "CH2CHCCH(g)": 0.27}, "left_on_each_nm2": {"Ni*": 7.0, "CHCHCHC*": 4.0, "C2*": 0.14}, "one_of_its_routes": "Ni(CH2CHCH2)Cp(g) → Ni* + CpH(g) + 3/2 C2H2(g) + 1/2 H2(g)", "steps": [{"step": "Ni(CH2CHCH2)Cp(g) → Ni(CH2CHCH2)(Cp)*", "values": "as above"}, {"step": "Ni(CH2CHCH2)(Cp)* → Ni(Cp)* + CH2CHCH2*", "values": "as above"}, {"step": "CH2CHCH2* → CH2CHCH* + H*", "values": "as above"}, {"step": "CH2CHCH* → CHCHCH* + H*", "values": "as above"}, {"step": "CHCHCH* → C2H2* + CH*", "values": "as above"}, {"step": "CH* → C* + H*", "times": "1/2", "rev-vdW-DF2": [0.46, 0.96, 3.9, 5.5, 6.7], "r²SCAN+rVV10": [0.38, 1.01, 3.4, 5.1, 6.3], "optB88-vdW": [0.47, 1.04, 3.1, 4.9, 6.1], "RPBE": [0.55, 1.08, 2.7, 4.5, 5.8], "bonds_at_the_saddle": "C–H 1.78 Å", "log10_prefactor": 14.0}, {"step": "Ni(Cp)* + H* → Ni* + CpH*", "values": "as above"}, {"step": "CpH* → CpH(g)", "values": "as above"}, {"step": "CH* + C* → CHC*", "times": "1/2", "rev-vdW-DF2": [0.16, 0.99, 2.4, 4.2, 5.5], "r²SCAN+rVV10": [0.34, 1.16, 0.6, 2.7, 4.3], "optB88-vdW": [0.18, 1.04, 1.9, 3.8, 5.2], "RPBE": [0.11, 0.99, 2.4, 4.2, 5.5], "bonds_at_the_saddle": "C–C 2.25 Å", "log10_prefactor": 12.9}, {"step": "CHC* + H* → C2H2*", "times": "1/2", "rev-vdW-DF2": [-0.63, 0.82, 4.8, 6.3, 7.3], "r²SCAN+rVV10": [-0.63, 0.92, 3.8, 5.5, 6.6], "optB88-vdW": [-0.65, 0.9, 4.1, 5.7, 6.8], "RPBE": [-0.74, 0.81, 5.0, 6.5, 7.5], "bonds_at_the_saddle": "C–H 1.59 Å", "log10_prefactor": 13.6}, {"step": "C2H2* → C2H2(g)", "times": "3/2", "values": "as above"}, {"step": "2 H* → H2*", "times": "1/2", "rev-vdW-DF2": [0.8, 1.15, 1.7, 3.8, 5.2], "r²SCAN+rVV10": [1.01, 1.35, -0.4, 2.0, 3.7], "optB88-vdW": [0.84, 1.24, 0.8, 3.0, 4.6], "RPBE": [0.77, 1.17, 1.5, 3.6, 5.1], "bonds_at_the_saddle": "H–H 1.38 Å", "log10_prefactor": 13.9}, {"step": "H2* → H2(g)", "times": "1/2", "values": "as above"}]}, "by_thermodynamics": {"about": "Each reactant's most favourable overall reaction by itself or with the film, whatever its rate, among the calculated solids and this network's gases, by rev-vdW-DF2's free energy at 300 °C.", "Ni(CH2CHCH2)Cp": {"reaction": "17 NiSi(s) + Ni(CH2CHCH2)Cp(g) → 9 Ni2Si(s) + 8 SiC(s) + 5 H2(g)", "electronic energy, and free energy at 200, 300 and 400 °C with each gas at 1 bar, in eV": {"rev-vdW-DF2": [-3.74, -6.49, -6.87, -7.23], "r²SCAN+rVV10": [-4.73, -7.48, -7.86, -8.22], "optB88-vdW": [-4.34, -7.09, -7.47, -7.83], "RPBE": [-1.29, -4.03, -4.41, -4.77]}, "agreement": "The functionals agree on the sign at 300 °C, where they differ by up to 3.45 eV, or 52% of its mean size."}, "Si2Cl6": {"reaction": "1/2 NiSi(s) + Si2Cl6(g) → 1/2 NiSi2(s) + 3/2 SiCl4(g)", "electronic energy, and free energy at 200, 300 and 400 °C with each gas at 1 bar, in eV": {"rev-vdW-DF2": [-0.1, -0.37, -0.42, -0.46], "r²SCAN+rVV10": [-0.21, -0.48, -0.53, -0.57], "optB88-vdW": [-0.01, -0.28, -0.33, -0.38], "RPBE": [-0.12, -0.39, -0.44, -0.49]}, "agreement": "The functionals agree on the sign at 300 °C, where they differ by up to 0.20 eV, or 47% of its mean size."}, "H2": "none"}, "decomposition_in_the_gas": {"method": "Single points in Gaussian bases in our DFT code, on PBE0-D3(BJ) structures, for the single steps that a search with the learned potential OrbMol-v2 found likeliest. Saddles have transition-state theory's rates, and bonds that break without one a ceiling, from rejoining at every collision. The rates are for 10 Pa of the vapour in 100 Pa of N2, and are forward ones alone, so less is lost where the products rejoin. Surfaces, chains and routes of several steps aren't counted, and can be far faster. Against 5 measured rates of silanes' and aluminium alkyls' eliminations at high pressure, the rates were off by a mean factor of 18.1 in ωB97M-V, 19.8 in PBE0-D3(BJ) and 86.0 in r²SCAN-D4. As free-energy barriers, in ωB97M-V, 8 differences between them of over 0.2 eV (0.68 on average) were 29% off, and 100% had the right sign. So ωB97M-V missed our pass mark (tenfold, with differences under 50% off and 85% right in sign). No transition metal's rate was checked, nor the slowing at low pressure. These rates aren't in the simulation.", "Ni(CH2CHCH2)Cp": {"fastest_at_400_°C": "Ni(CH2CHCH2)Cp → NiHCp + CH2CCH2", "doubts": ["Some of these results are doubtful; see the notes after them."], "log10 of a ceiling on the calculated channels' forward rate per second at 200, 300 and 400 °C": {"ωB97M-V": [-7.3, -2.6, 0.7], "PBE0-D3(BJ)": [-8.6, -3.6, -0.2], "r²SCAN-D4": [-12.4, -6.8, -2.9], "ωB97M(2)": [-23.1, -15.6, -10.4], "CCSD(T)": [-15.0, -8.9, -4.7]}, "notes_on_the_results": {"doubts": ["The fastest channel, Ni(CH2CHCH2)Cp → NiHCp + CH2CCH2, needs a change of spin, so its real rate may be lower by many powers of ten.", "ωB97M-V's energy of Ni(CH2CHCH2)Cp → NiHCp + CH2CCH2 is 70 kJ/mol below CCSD(T)'s 337 (both electronic), so the main value is unsure.", "The energy of Ni(CH2CHCH2)Cp → NiHCp + CH2CCH2 by ωB97M(2) lies 97 kJ/mol outside the other functionals' 267 to 313 (all electronic). Either side may be wrong."]}}, "Si2Cl6": {"fastest_at_400_°C": "Si2Cl6 → SiCl4 + SiCl2", "log10 of the calculated channels' forward rate per second at 200, 300 and 400 °C": {"ωB97M-V": [-7.2, -3.5, -1.0], "PBE0-D3(BJ)": [-7.7, -3.9, -1.3], "r²SCAN-D4": [-7.7, -4.0, -1.3], "ωB97M(2)": [-8.3, -4.4, -1.7], "CCSD(T)": [-8.8, -4.8, -2.1]}}, "H2": {"fastest_at_400_°C": "H2 → 2 H", "log10 of a ceiling on the calculated channels' forward rate per second at 200, 300 and 400 °C": {"ωB97M-V": [-39.8, -31.6, -25.8], "PBE0-D3(BJ)": [-38.0, -30.1, -24.5], "r²SCAN-D4": [-39.4, -31.3, -25.6], "ωB97M(2)": [-39.8, -31.6, -25.8], "CCSD(T)": [-40.2, -31.9, -26.1]}}}}, "simulated_growth": {"about": "Simulated every 25 °C. Growth is the metal's atoms a nm² in the last cycle, and counts from 0.15. It's unlimited, as in chemical vapour deposition, if it's over 30 or if a dose of the precursor by itself still deposits over a quarter as much after 200 to 1,900 s of it, on the shared steps, which lack any traps or routes that this cycle's add. That deposit may then still be changing, by tenfold or more. What one reactant deposits otherwise is named at about that share, and etching is a net loss of the metal. Such rates assume an endless supply of gas. Self-limited growth needn't be saturated, since the cycle may clear the residues that stop a reactant by itself. A window is where growth is self-limited, the metal's share of the deposit is within 9 at.% of the film's, the precursor doesn't go on depositing with its residues, and no foreign solid is named. One is named only if it's favoured at the end of every dose (in unlimited growth, of the precursor's), among the elements and the incomplete set of compounds, nearly all binary, that were calculated. The face also has to hold over one atom a nm² of each of its foreign elements, even if only in whole ligands, so a solid may be favoured within a window too. Of several, the one that gains most for each of its atoms is named, though another may be more stable. Wherever growth passed those tests as self-limited, up to five cycles were also run with the precursor's dose 100 times as long, and likewise with that of any co-reactant with Al or Zn. The precursor's part of a deposit is its metal, and that co-reactant's is all the rest. Unless that part was then under 4.5 atoms a nm², or under 7.5 times the usual growth, whole runs followed with the dose 10 and 100 times as long, and one that swings gives its mean. A rise from one length to the next is steep if each usual dose's length adds over 0.15 atoms a nm², and over a quarter of the usual growth. Growth doesn't count as self-limited where that part passes 45 atoms a nm² (80 for the precursor on a metal, with a co-reactant of Si or B, or with one of Al or Zn where the precursor alone deposits under 0.15) with or after a steep rise, even if it then levels off. Where the hundredfold dose gave under 45, but over 13.5 and over 22.5 times the usual growth, a dose 1,000 times as long was run too, which counts only if its own rise is steep. All those runs start from the clean face, which a longer dose can poison sooner, so a rise can be missed. The amounts are given up to 400 °C, and not for the further runs. All four functionals put every checked deposition from a halide, a carbonyl or RuO4 too far uphill, by about half of its enthalpy's mean size, so a lack of growth, or etching, may be false even where they agree.", "doubt": "Any metal from the precursor by itself grows at this compound face's rates, though it would soon cover the face, so such growth may be false. As the precursor lands, a ligand already lets go of much of its hold on the metal, so its binding includes that, and its first barriers aren't those of the whole molecule. Whether a search finds such a form is partly chance, and can make similar precursors' binding differ by over 2 eV. The precursor's carbon has no sink in the model's main runs, so any that stays shuts the face, and limits the growth by assumption. A lack of deposition by the precursor alone, or a window's upper end, is therefore no sign that it's stable. In the other limit, if its carbon can also become graphite with no barrier, which may be too easy, the precursor alone first goes on depositing at 175 °C in rev-vdW-DF2. Only bare C atoms and chains become graphite, so any other fragments can jam the face, and delay that by over 100 K. Growth counts as self-limited at 500 to 575 °C in r²SCAN+rVV10; 500 °C in optB88-vdW, though it's unlimited at a lower temperature. Only thresholds tell the two apart, so it may still rise in step with the dose. Growth counts as self-limited at 350 °C in optB88-vdW, but may not be saturated, since at up to 100 K less the deposit rises steeply with a longer dose. Near or below the simulated amounts of Ni*, DFT's layers rebuild the face or react, so their saturation is unsure, and a real face may go on reacting.", "rev-vdW-DF2": {"outcomes": {"50 °C": "no growth of NiSi", "75 to 150 °C": "self-limited growth, off the film's composition, with solid C favoured", "175 to 225 °C": "no growth of NiSi, with solid C favoured", "250 to 300 °C": "self-limited growth, off the film's composition, with solid C favoured", "325 °C": "no growth of NiSi, with solid C favoured", "350 °C": "self-limited growth, off the film's composition, with solid C favoured", "375 to 650 °C": "unlimited growth, off the film's composition, with solid C favoured"}, "°C": [100, 150, 200, 250, 300, 350, 400], "Ni in a cycle": [1.8, 0.35, 0.02, 0.19, 2.4, 28, 54], "Si in a cycle": [0, 0, 0.0093, 0, 0.014, 0.11, 0.59], "Ni from the precursor alone, with no sink for its carbon": [0.0054, 0.0098, 0.016, 0.0076, 0.018, 0, 0], "Ni from the precursor alone, if its residues can form solids, and its carbon graphite, with no barrier": [0.0054, 0.047, 3.5, 6.6, 7.5, 0, 0], "still_changing_in_the_last_cycle": "150 to 250 °C", "earlier_cycles_that_did_grow_where_the_last_doesn't,_if_ten_or_more": {"50 °C": 18, "175 °C": 20, "200 °C": 13, "325 °C": 22}, "C left in broken ligands by its first dose": [20, 23, 22, 13, 22, 18, 16], "at_50_°C_where_the_cycles_give_no_growth": {"left_on_each_nm2": {"Ni*": 7.0, "H*": 7.0, "NiCl*": 4.8, "Ni(CH2CHCH2)*": 3.4}, "most_limiting_step": "Ni(CH2CHCH2)* + H* → Ni* + CH3CHCH2*, in the dose and purge of Ni(CH2CHCH2)Cp. Its barrier on the bare face is 0.96 eV. Made ten times faster both ways, it raises the growth a few cycles later from 0.093 to 0.59, the most of 7 tried that pile up no residue. Over the last 20 of 200 more cycles the mean growth is 0.59 with that haste, and 0.093 without. It makes a bare adatom, which real growth may not need."}}, "r²SCAN+rVV10": {"outcomes": {"50 to 75 °C": "no growth of NiSi", "100 °C": "no growth of NiSi, with solid NiCl2 favoured", "125 to 225 °C": "self-limited growth, off the film's composition, with solid C favoured", "250 to 275 °C": "no growth of NiSi, with solid C favoured", "300 to 325 °C": "no growth of NiSi", "350 °C": "no growth of NiSi, with solid C favoured", "375 °C": "no growth of NiSi, with solid SiC favoured", "400 °C": "self-limited growth, off the film's composition, with solid C favoured", "425 to 475 °C": "unlimited growth, off the film's composition, with solid C favoured", "500 °C": "self-limited growth, off the film's composition, with solid C favoured", "525 to 575 °C": "self-limited growth, off the film's composition", "600 °C": "unlimited growth, off the film's composition, with solid C favoured", "625 to 650 °C": "unlimited growth, off the film's composition, with solid C favoured; the precursor by itself deposits more if its residues can form Ni3C (which is unstable to its elements at 300 °C, and so stands for an impure film)"}, "°C": [100, 150, 200, 250, 300, 350, 400], "Ni in a cycle": [0.11, 1.6, 1.1, 0.055, 0.097, 0.011, 17], "Si in a cycle": [0, 0, 0, 0, 0, 0.021, 0.12], "Ni from the precursor alone, with no sink for its carbon": [0, 0.02, 0.017, 0.025, 0.025, 0.021, 0], "the same if its residues can form solids": [0, 0.021, 0.025, 0.028, 0.11, 0.0062, 0], "Ni from the precursor alone, if its residues can form solids, and its carbon graphite, with no barrier": [0, 0.013, 0.27, 3.5, 7.1, 0, 390], "still_changing_in_the_last_cycle": "100 and 200 to 375 °C", "earlier_cycles_that_did_grow_where_the_last_doesn't,_if_ten_or_more": {"100 °C": 24, "250 °C": 16, "275 °C": 96, "300 °C": 64, "325 °C": 22, "375 °C": 27}, "C left in broken ligands by its first dose": [16, 22, 21, 22, 14, 26, 23], "at_100_°C_where_the_cycles_give_no_growth": {"left_on_each_nm2": {"H*": 7.0, "Ni*": 6.9, "NiCl*": 4.6, "Ni(CH2CHCH2)*": 3.1}, "most_limiting_step": "Ni(CH2CHCH2)* + H* → Ni* + CH3CHCH2*, in the dose and purge of Ni(CH2CHCH2)Cp. Its barrier on the bare face is 1.10 eV. Made ten times faster both ways, it raises the growth a few cycles later from 0.11 to 0.76, the most of 7 tried that pile up no residue. Over the last 20 of 200 more cycles the mean growth is 0.76 with that haste, and 0.11 without. It makes a bare adatom, which real growth may not need."}}, "optB88-vdW": {"outcomes": {"50 °C": "no growth of NiSi", "75 °C": "no growth of NiSi, with solid C favoured", "100 to 150 °C": "self-limited growth, off the film's composition, with solid C favoured", "175 °C": "no growth of NiSi, with solid C favoured", "200 to 300 °C": "self-limited growth, off the film's composition, with solid C favoured", "325 °C": "growth, off the film's composition, with solid C favoured; the deposit rises steeply with a longer dose of Ni(CH2CHCH2)Cp, to several layers", "350 °C": "self-limited growth, off the film's composition, with solid C favoured", "375 to 475 °C": "unlimited growth, off the film's composition, with solid C favoured", "500 °C": "self-limited growth, off the film's composition", "525 °C": "unlimited growth, off the film's composition, with solid C favoured", "550 to 650 °C": "unlimited growth, off the film's composition, with solid C favoured; the precursor by itself deposits more if its residues can form Ni3C (which is unstable to its elements at 300 °C, and so stands for an impure film)"}, "°C": [100, 150, 200, 250, 300, 350, 400], "Ni in a cycle": [0.4, 0.83, 0.37, 0.77, 2.1, 26, 96], "Si in a cycle": [0, 0, 0, 0, 0.013, 0.098, 0.53], "Ni from the precursor alone, with no sink for its carbon": [0.012, 0, 0.021, 0.016, 0.044, 0.026, 0], "the same if its residues can form solids": [0.012, 0.02, 0.083, 0.033, 0.046, 0, 0], "Ni from the precursor alone, if its residues can form solids, and its carbon graphite, with no barrier": [0.012, 0.025, 0.21, 2.3, 15, 0, 470], "atoms a nm² in a cycle with longer doses of Ni(CH2CHCH2)Cp": {"225 °C, where a longer dose's amounts are still changing": {"times as long": [1, 10, 100], "Ni": [0.84, 0.5, 0.39]}, "250 °C, where a longer dose's amounts are still changing": {"times as long": [1, 10, 100], "Ni": [0.77, 0.41, 0.9]}, "275 °C": {"times as long": [1, 10, 100], "Ni": [1.1, 1.3, 3.7], "Si": [0, 0, 0.0052]}, "300 °C": {"times as long": [1, 10, 100], "Ni": [2.1, 5.2, 16], "Si": [0.013, 0.013, 0.016]}, "325 °C": {"times as long": [1, 10, 100], "Ni": [6.8, 24, 68], "Si": [0.036, 0.038, 0.051]}}, "still_changing_in_the_last_cycle": "50 and 200 to 275 °C", "earlier_cycles_that_did_grow_where_the_last_doesn't,_if_ten_or_more": {"75 °C": 14}, "C left in broken ligands by its first dose": [20, 23, 22, 7.2, 15, 16, 16], "at_75_°C_where_the_cycles_give_no_growth": {"left_on_each_nm2": {"Ni*": 7.0, "H*": 7.0, "NiCl*": 4.5, "Ni(CH2CHCH2)*": 3.2}, "most_limiting_step": "Ni(CH2CHCH2)* + H* → Ni* + CH3CHCH2*, in the dose and purge of Ni(CH2CHCH2)Cp. Its barrier on the bare face is 1.03 eV. Made ten times faster both ways, it raises the growth a few cycles later from 0.13 to 0.63, the most of 7 tried that pile up no residue. Over the last 20 of 200 more cycles the mean growth is 0.63 with that haste, and 0.13 without. It makes a bare adatom, which real growth may not need."}}, "RPBE": {"outcomes": {"50 to 75 °C": "no growth of NiSi, with solid C favoured", "100 to 225 °C": "self-limited growth, off the film's composition, with solid C favoured", "250 °C": "self-limited growth, off the film's composition", "275 °C": "self-limited growth, off the film's composition, with solid C favoured", "300 to 325 °C": "self-limited growth, off the film's composition", "350 to 375 °C": "unlimited growth, off the film's composition, with solid C favoured; the precursor by itself deposits more if its residues can form Ni3C (which is unstable to its elements at 300 °C, and so stands for an impure film)", "400 °C": "unlimited growth, off the film's composition, with solid C favoured", "425 to 650 °C": "unlimited growth, off the film's composition, with solid C favoured; the precursor by itself deposits more if its residues can form Ni3C (which is unstable to its elements at 300 °C, and so stands for an impure film)"}, "°C": [100, 150, 200, 250, 300, 350, 400], "Ni in a cycle": [0.16, 1.9, 2.4, 3.3, 3.4, 4.0, 4.2], "Si in a cycle": [0, 0, 0, 0, 0, 0, 0], "Ni from the precursor alone, with no sink for its carbon": [0, 0.015, 0.013, 0.082, 0.29, 1.2, 2.9], "the same if its residues can form solids": [0, 0.015, -0.031, 0.12, 0.41, 1.7, 3.4], "Ni from the precursor alone, if its residues can form solids, and its carbon graphite, with no barrier": [0, 0.016, 0, 1.9, 11, 52, 160], "atoms a nm² in a cycle with longer doses of Ni(CH2CHCH2)Cp": {"300 °C": {"times as long": [1, 10, 100], "Ni": [3.4, 6.8, 29]}, "325 °C": {"times as long": [1, 10, 100], "Ni": [3.6, 9.6, 58]}}, "still_changing_in_the_last_cycle": "75 to 125 °C", "C left in broken ligands by its first dose": [16, 9.8, 5.8, 5.9, 5.3, 4.7, 2.5], "at_75_°C_where_the_cycles_give_no_growth": {"left_on_each_nm2": {"CH2*": 7.2, "Ni*": 4.4, "H*": 0.87, "Ni(CH2CHCH2)*": 0.42}, "most_limiting_step": "H2* → 2 H*, in the dose and purge of H2. Its barrier on the bare face is 0.39 eV. Made ten times faster both ways, it raises the growth a few cycles later from 0.058 to 0.3, the most of 14 tried that pile up no residue. Over the last 20 of 200 more cycles the mean growth is 0.37 with that haste, and 0.12 without."}}, "rev-vdW-DF2, if every adsorbate crowds every other": {"50 to 225 °C": "no growth of NiSi, with solid C favoured", "250 to 275 °C": "self-limited growth, off the film's composition, with solid C favoured", "300 to 375 °C": "unlimited growth, off the film's composition, with solid C favoured", "400 to 425 °C": "growth, off the film's composition, with solid C favoured; the deposit rises steeply with a longer dose of Ni(CH2CHCH2)Cp, to several layers; the precursor by itself deposits more if its residues can form Ni3C (which is unstable to its elements at 300 °C, and so stands for an impure film)", "450 to 650 °C": "unlimited growth, off the film's composition, with solid C favoured; the precursor by itself deposits more if its residues can form Ni3C (which is unstable to its elements at 300 °C, and so stands for an impure film)"}, "rev-vdW-DF2, if a metal atom can join or leave the film with one halogen, as at a kink": {"50 °C": "no growth of NiSi", "75 to 150 °C": "self-limited growth, off the film's composition, with solid C favoured", "175 to 225 °C": "no growth of NiSi, with solid C favoured", "250 to 300 °C": "self-limited growth, off the film's composition, with solid C favoured", "325 °C": "no growth of NiSi, with solid C favoured", "350 °C": "self-limited growth, off the film's composition, with solid C favoured", "375 to 650 °C": "unlimited growth, off the film's composition, with solid C favoured"}}, "one_simulated_cycle": {"about": "Cycle 100 of rev-vdW-DF2's simulation at 250 °C, on each nm². Only the largest amounts are given.", "doses": [{"dose": "Ni(CH2CHCH2)Cp", "gases_given_off_less_taken_up": {"Ni(CH2CHCH2)Cp(g)": -0.19, "C2H2(g)": 0.19, "CpH(g)": 0.17, "H2(g)": 0.072, "CH3CHCH2(g)": 0.036}, "left_after_its_purge": {"Ni*": 7.0, "NiCl*": 4.8, "CHCHCHC*": 3.9, "CHCHCCH*": 0.088}, "change_in_solids": {"Ni(s)": 0.17}}, {"dose": "Si2Cl6", "gases_given_off_less_taken_up": {}, "left_after_its_purge": {"Ni*": 7.0, "NiCl*": 4.8, "CHCHCHC*": 3.9, "CHCHCCH*": 0.088}, "change_in_solids": {}}, {"dose": "H2", "gases_given_off_less_taken_up": {"H2(g)": -0.076, "C2H4(g)": 0.037, "CpH(g)": 0.021, "HCl(g)": 0.0052}, "left_after_its_purge": {"Ni*": 7.0, "NiCl*": 4.8, "CHCHCHC*": 3.9, "CHCHCCH*": 0.088}, "change_in_solids": {"Ni(s)": 0.02}}]}, "simulated_window_up_to_400_°C": {"rev-vdW-DF2": "none", "r²SCAN+rVV10": "none", "optB88-vdW": "none", "RPBE": "none", "agreement": "No functional has one.", "rev-vdW-DF2, if every adsorbate crowds every other": "none", "rev-vdW-DF2, if a metal atom can join or leave the film with one halogen, as at a kink": "none", "self-limited growth, without the window's other conditions": {"rev-vdW-DF2": "75 to 150, 250 to 300 and 350 °C", "r²SCAN+rVV10": "125 to 225 and 400 °C", "optB88-vdW": "100 to 150, 200 to 300 and 350 °C", "RPBE": "100 to 325 °C"}}}